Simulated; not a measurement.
{"material": "Os(0001) on Li₃PO₄(110) (lithiophosphate structure)", "family": "metal films on oxides and halides", "design": {"metal": "Os(0001)", "substrate": "Li3PO4(110)"}, "interface": "Os(0001) on Li₃PO₄(110) (lithiophosphate structure)", "metal_structure": "hcp", "model": "A clean film on a clean face, at 0 K. It is strained to a common cell with at least six of its atoms to a layer, and never to a smaller one or a multiple of that, even where the two lattices match, so it usually meets the face at many different sites. The work of adhesion is the work to part them, or twice the metal's surface energy if that is less. The contact angle follows from it by the Young–Dupré equation.", "method": "r²SCAN+rVV10 with PAW at 450 eV, in the DFT code. The learned potential PET-MAD searched for the face's reconstruction and the film's placing, and DFT relaxed the lowest that it found, with the ceramic's lower half held and the film's outer layers rigid. There is no dipole correction. Each material's crystal and surface energy, and an insulator's band edges, were calculated once beforehand, and aren't among this design's timed runs.", "check_against_measurements": {"summary": "The work of adhesion was compared with published wetting, mostly read at second hand (Harding 1970, Ogino 1973, Li 1992, Gladkikh 2015, and others). Nearly all is of liquid drops, whose works were divided by 0.78, the median ratio of the liquids' measured tensions to the calculated surface energies. On 46 pairs, changes were 0.73 J/m² off, against 0.84 for predicting none, but changes of substrate alone were no better than predicting none, and Fe, Co and Ni on silica came out about 1 J/m² too low. So the least change is supported only for a change of metal. A single contact angle, fitted to all pairs, does better, at 0.60. Pairs that reacted in the laboratory were left out, though some are allowed here, such as Ti on MgO. The angle was not scored, and the height and the barrier are unchecked. Three pairs that were found later, on Y₂O₃ and BaTiO₃, were missed by 0.4 to 0.6 J/m², and leave those figures nearly as they are. Only 16 of the listed crystals were compared, so the rest are unchecked, as are films of Sb, Bi and compounds.", "properties": {"work of adhesion": {"bar": "missed, with an error in a change of 0.73 J/m² where at most 0.45 was allowed, and 73% of signs right where 80% were needed", "least_change_taken_as_resolved": "0.8 J/m²"}}, "failed": {"a work of adhesion's change between two substrates": "an error in a change of 0.68 J/m², against a bar of 0.45 and 0.60 for predicting no change"}}, "work_of_adhesion_J_per_m2": 0.72, "work_to_part_J_per_m2": 0.72, "work_to_part_before_sides_relax_J_per_m2": 0.86, "work_to_part_by_PET_MAD_J_per_m2": 0.45, "given_back_as_sides_relax_J_per_m2": {"film": 0.05, "ceramic": 0.09}, "contact_angle_degrees": 143, "metal_surface_energy_J_per_m2": 3.64, "ceramic_surface_energy_mean_of_both_faces_J_per_m2": 0.68, "first_layer_above_highest_ceramic_atom_angstrom": 2.3, "first_layer_to_nearest_ceramic_atom": {"Os–Li": {"least_angstrom": 2.75, "mean_angstrom": 2.96, "film_atoms": 6, "film_atoms_near_the_least": 4, "near_means_within_angstrom": 0.35}, "Os–O": {"least_angstrom": 2.23, "mean_angstrom": 3.1, "film_atoms": 6, "film_atoms_near_the_least": 1, "near_means_within_angstrom": 0.35}, "Os–P": {"least_angstrom": 3.54, "mean_angstrom": 4.01, "film_atoms": 6, "film_atoms_near_the_least": 3, "near_means_within_angstrom": 0.35}}, "in_the_top_angstrom_of_a_cell_of_the_bare_face": "3 Li and 3 O", "area_angstrom2": 38.4, "film_principal_strains": [0.018, -0.026], "angle_as_laid_between_film_shortest_in_plane_bond_and_face_shortest_repeat_degrees": 28.9, "k_mesh": [5, 3, 1], "electron_barrier_with_HSE06_edges_eV": 4.59, "ceramic_HSE06_gap_on_its_mesh_eV": 8.09, "barrier_range_over_the_middle_atoms_eV": 0.29, "barrier_definition": "The bulk's HSE06 conduction edge, lined up on the electrostatic potential at the slab's middle atoms, less the slab's r²SCAN+rVV10 Fermi level. The range is the span of those atoms' line-ups. That span is between single sites of a thin, relaxed slab, and isn't the mean's error. In 173 test designs the innermost atoms alone moved the mean by at most about 0.25 eV.", "bulk_HSE06_and_r2SCAN_edges_seconds_on_16_CPUs": 37, "crystals": ["Li₃PO₄ is indexed in Pmn21, with a = 6.056 Å, b = 5.193 Å, c = 4.814 Å, as DFT relaxed it. It started from the Crystallography Open Database's entry 9012500, which PET-MAD relaxed first."], "structure_relaxed_by_PET_MAD": {"cell_angstrom": [[0.0, 4.814, 0.0], [-7.978, 0.0, 0.0], [0.0, 0.0, 30.52]], "elements": ["Li", "O", "Li", "O", "Li", "O", "P", "O", "O", "P", "O", "Li", "O", "Li", "O", "Li", "Li", "O", "Li", "O", "Li", "O", "P", "O", "O", "P", "O", "Li", "O", "Li", "O", "Li", "Li", "O", "Li", "O", "Li", "O", "P", "O", "O", "P", "O", "Li", "O", "Li", "O", "Li", "Os", "Os", "Os", "Os", "Os", "Os", "Os", "Os", "Os", "Os", "Os", "Os", "Os", "Os", "Os", "Os", "Os", "Os", "Os", "Os", "Os", "Os", "Os", "Os"], "positions_angstrom": [[-0.429, 2.362, 5.5], [-0.697, 0.496, 5.542], [-6.888, 4.764, 5.764], [-6.638, 2.904, 5.896], [-3.347, 2.373, 6.387], [-3.081, 0.528, 6.429], [-1.663, 4.804, 6.629], [-1.699, 3.248, 6.589], [-6.134, 0.833, 7.226], [-6.155, 2.376, 7.259], [-4.726, 2.889, 7.559], [-4.468, 0.008, 7.633], [-1.143, 0.432, 8.03], [-1.027, 2.416, 8.252], [-7.118, 2.849, 8.376], [-7.283, 0.006, 8.583], [-3.927, 2.405, 9.32], [-4.097, 0.448, 9.508], [-2.206, 4.809, 9.596], [-2.061, 2.87, 9.834], [-6.733, 2.399, 10.225], [-6.485, 0.468, 10.342], [-5.052, 4.768, 10.616], [-5.071, 3.226, 10.638], [-1.565, 0.818, 11.197], [-1.578, 2.359, 11.212], [-0.144, 2.87, 11.488], [-7.88, 4.797, 11.574], [-4.565, 0.464, 11.999], [-4.403, 2.397, 12.212], [-2.527, 2.852, 12.332], [-2.7, 4.815, 12.535], [-7.323, 2.401, 13.221], [-7.489, 0.426, 13.413], [-5.581, -0.001, 13.542], [-5.457, 2.848, 13.809], [-2.149, 2.415, 14.214], [-1.884, 0.479, 14.339], [-0.447, 4.769, 14.552], [-0.477, 3.229, 14.59], [-4.87, 0.835, 15.196], [-4.926, 2.375, 15.181], [-3.545, 2.949, 15.466], [-3.196, 4.801, 15.711], [-7.846, 0.494, 15.878], [-7.789, 2.342, 16.1], [-5.967, 2.882, 16.244], [-6.121, 4.756, 16.248], [-3.418, 2.953, 18.565], [-2.133, 5.364, 18.588], [-6.091, 2.932, 18.481], [-4.751, 5.351, 18.58], [-8.798, 2.949, 18.599], [-7.478, 5.354, 18.552], [-4.79, 3.766, 20.644], [-3.455, 6.189, 20.683], [-7.427, 3.777, 20.648], [-6.123, 6.189, 20.64], [-2.13, 3.778, 20.688], [-8.768, 6.182, 20.684], [-3.454, 2.967, 22.865], [-2.124, 5.374, 22.865], [-6.113, 2.967, 22.865], [-4.783, 5.374, 22.865], [-8.772, 2.967, 22.865], [-7.443, 5.374, 22.865], [-4.783, 3.769, 25.02], [-3.454, 6.176, 25.02], [-7.443, 3.769, 25.02], [-6.113, 6.176, 25.02], [-2.124, 3.769, 25.02], [-8.772, 6.176, 25.02]]}, "structure_relaxed_by_DFT": {"cell_angstrom": [[0.0, 4.814, 0.0], [-7.978, 0.0, 0.0], [0.0, 0.0, 30.52]], "elements": ["Li", "O", "Li", "O", "Li", "O", "P", "O", "O", "P", "O", "Li", "O", "Li", "O", "Li", "Li", "O", "Li", "O", "Li", "O", "P", "O", "O", "P", "O", "Li", "O", "Li", "O", "Li", "Li", "O", "Li", "O", "Li", "O", "P", "O", "O", "P", "O", "Li", "O", "Li", "O", "Li", "Os", "Os", "Os", "Os", "Os", "Os", "Os", "Os", "Os", "Os", "Os", "Os", "Os", "Os", "Os", "Os", "Os", "Os", "Os", "Os", "Os", "Os", "Os", "Os"], "positions_angstrom": [[-0.429, 2.362, 5.5], [-0.697, 0.496, 5.542], [-6.888, 4.764, 5.764], [-6.638, 2.904, 5.896], [-3.347, 2.373, 6.387], [-3.081, 0.528, 6.429], [-1.663, 4.804, 6.629], [-1.699, 3.248, 6.589], [-6.134, 0.833, 7.226], [-6.155, 2.376, 7.259], [-4.726, 2.889, 7.559], [-4.468, 0.008, 7.633], [-1.143, 0.432, 8.03], [-1.027, 2.416, 8.252], [-7.118, 2.849, 8.376], [-7.283, 0.006, 8.583], [-3.927, 2.405, 9.32], [-4.097, 0.448, 9.508], [-2.206, 4.809, 9.596], [-2.061, 2.87, 9.834], [-6.733, 2.399, 10.225], [-6.485, 0.468, 10.342], [-5.052, 4.768, 10.616], [-5.071, 3.226, 10.638], [-1.566, 0.819, 11.2], [-1.578, 2.362, 11.214], [-0.144, 2.875, 11.485], [-7.88, 4.803, 11.581], [-4.562, 0.469, 11.995], [-4.404, 2.404, 12.214], [-2.525, 2.859, 12.334], [-2.697, 4.822, 12.55], [-7.32, 2.408, 13.221], [-7.48, 0.444, 13.412], [-5.583, 0.01, 13.533], [-5.467, 2.871, 13.796], [-2.14, 2.427, 14.228], [-1.865, 0.498, 14.342], [-0.43, 4.784, 14.557], [-0.464, 3.244, 14.581], [-4.86, 0.844, 15.15], [-4.925, 2.384, 15.159], [-3.547, 2.965, 15.444], [-3.195, 4.82, 15.678], [-7.816, 0.506, 15.881], [-7.786, 2.362, 16.078], [-5.96, 2.875, 16.232], [-6.087, 4.755, 16.206], [-3.416, 2.942, 18.534], [-2.134, 5.352, 18.558], [-6.09, 2.923, 18.46], [-4.746, 5.343, 18.558], [-8.8, 2.934, 18.571], [-7.486, 5.34, 18.517], [-4.787, 3.766, 20.62], [-3.462, 6.164, 20.645], [-7.437, 3.759, 20.619], [-6.117, 6.165, 20.616], [-2.12, 3.754, 20.644], [-8.766, 6.174, 20.65], [-3.453, 2.94, 22.785], [-2.124, 5.347, 22.785], [-6.113, 2.94, 22.785], [-4.783, 5.347, 22.785], [-8.772, 2.94, 22.785], [-7.442, 5.347, 22.785], [-4.783, 3.743, 24.94], [-3.454, 6.15, 24.94], [-7.442, 3.743, 24.94], [-6.113, 6.15, 24.94], [-2.124, 3.743, 24.94], [-8.772, 6.15, 24.94]]}, "run_times": ["search of a film's placings with PET-MAD (72 atoms): 53 s on 16 vCPUs (AMD EPYC).", "r²SCAN+rVV10 relaxation of a slab, 5 runs (24 to 72 atoms): 50 to 245 s each on 16 vCPUs (AMD EPYC, Intel Xeon).", "r²SCAN+rVV10 levels of a slab (72 atoms): 26 s on 16 vCPUs (AMD EPYC)."]}